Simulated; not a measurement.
{"formula": "FePt5Sb", "space_group": "P4/mmm", "property": "Bader charges", "method": {"name": "r²SCAN, with Bader's analysis of the density", "program": "our DFT code", "known_error": "In our tests on over 100 crystals, our DFT code's and VASP's mean charges of an element differed by 0.01 e in the median, and by about 0.3 e at most, in perchlorates, where our DFT code's match a calculation with all the electrons."}, "notes": ["Sites are numbered by element in the order of the structure's list, and are given only where an element's atoms differ by 0.05 e or more.", "A Bader charge is not an oxidation state: in a salt it's usually smaller, and in an alloy it also counts how the atoms share the space.", "Our own script averages the atoms' charges, and gives any maximum of the density on a bond between two like atoms of a non-metal or metalloid to those atoms.", "Electrons between the atoms, as in an electride, count as an atom's unless the density has a maximum there.", "The values leave out spin–orbit coupling.", "The remaining notes are on the crystal's structure and ground state.", "r²SCAN can give a metal moments that are too large, or that the real one lacks, and can choose the wrong order."], "structure": {"cell": {"a": 3.941, "c": 7.527}, "sites": [["Fe", "1a", 0, 0, 0], ["Pt", "1c", 0.5, 0.5, 0], ["Pt", "4i", 0, 0.5, 0.2538], ["Sb", "1d", 0.5, 0.5, 0.5]], "relaxed_in": "r²SCAN", "starting_structure": "a calculated one from the Alexandria database"}, "values": {"mean_charges_e": {"Fe": 1.08, "Pt": -0.4, "Sb": 0.9}, "charges_of_unlike_sites_e": {"Pt1": -0.33, "Pt2": -0.41}, "mean_basin_volumes_Å3": {"Fe": 9.6, "Pt": 18.1, "Sb": 17.1}}, "ground_state": {"method": "r²SCAN", "program": "our DFT code", "energy_above_hull_meV_per_atom": 0, "magnetic_order": "antiferromagnetic"}, "run_times": {"this_property": ["Our DFT code, r²SCAN single point with Bader charges (14 atoms, 392 k-points, spin-polarised): 28 s on 16 vCPUs (AMD EPYC)."]}}